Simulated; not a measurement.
{"formula": "Y2Pt3AuGe4", "space_group": "P-4m2", "property": "optical response and colour of a metal", "method": {"name": "r²SCAN", "program": "dft", "known_error": "In our tests on 21 metals, its reflectance near 633 nm missed the measured one by 4 percentage points in the median, but by 19 to 28 in copper, TiN and AuAl₂, and in an earlier test by 38 in VN."}, "notes": ["The spectrum is that of independent particles, without local fields or spin–orbit coupling. The free electrons' damping isn't calculated, but taken as 0.1 eV. The transitions between bands are smeared by 0.1 eV, and their lifetimes, which would smooth peaks and dips, are left out.", "A reflectance is a flat surface's at normal incidence, and the colour is that of its mirror reflection in daylight. They and ε are means over polarisations. The film is free-standing and has that mean ε, and the sunlight is AM1.5G. The sphere is far smaller than the wavelength, and a value for a range is a mean over photon energy. The dip is the lowest clear local minimum from 390 to 750 nm, and its place is only rough.", "The lowest plasmon is taken as the first energy at which ε₁ rises through zero with an ε₂ under 2, or under 5 if that zero is sharp. The strongest peak of energy loss can lie far higher. Over 8 eV ε₁ often grazes zero, so the plasmon can be many eV wide, and another zero could have counted. Its energy hasn't been tested against measurement."], "values": {"unscreened_plasma_energy_of_free_electrons_eV": 5.24, "least_unscreened_plasma_energy_over_polarisations_eV": 4.43, "polarisation_of_plasmon_and_onset": "across c", "lowest_plasmon_eV": 15.56, "interband_onset_eV": null, "reflectance_percent": {"450 nm": 44, "550 nm": 42, "633 nm": 53, "650 nm": 54}, "permittivity_at_633_nm": {"ε1": -3.2, "ε2": 13}, "dip_in_reflectance": {"wavelength_nm": 520, "reflectance_percent": 40}, "interband_ε2": {"0.5 eV": 39, "0.75 eV": 26, "1 eV": 24, "1.25 eV": 21, "1.5 eV": 17, "2 eV": 12, "3 eV": 12, "5 eV": 7.6}, "plasmonic_quality_−ε1/ε2_at_633_nm": 0.24, "colour_CIELAB": {"L*": 72, "a*": 8, "b*": 1, "C*": 8}, "sunlight_absorbed_by_an_opaque_piece_percent": 43, "daylight_through_a_10_nm_film_percent": 37, "width_of_hyperbolic_range_eV": 0.0, "absorption_of_a_small_sphere_in_water_um2_per_um3": {"400 to 700 nm": 19, "700 to 1350 nm": 7.0}, "mean_interband_ε2_from_800_to_2500_nm": 24}, "structure": {"cell": {"a": 4.308, "c": 10.101}, "sites": [["Y", "2g", 0, 0.5, 0.2505], ["Pt", "1a", 0, 0, 0], ["Pt", "2g", 0, 0.5, 0.6227], ["Au", "1b", 0.5, 0.5, 0], ["Ge", "1c", 0.5, 0.5, 0.5], ["Ge", "1d", 0, 0, 0.5], ["Ge", "2g", 0, 0.5, 0.8617]], "relaxed_in": "r²SCAN", "starting_structure": "a calculated one from the Alexandria database"}, "ground_state": {"method": "r²SCAN", "program": "dft", "energy_above_hull_meV_per_atom": 21, "magnetic_order": "none"}, "notes_on_the_results": {"notes": ["The free electrons' plasma energy is 5.24 eV (5.6 across c and 4.4 along c). The plasmon is given for light polarised across c, where the crystal conducts best. That polarisation's ε₁ first rises through zero at 2.21 eV, but with an ε₂ of 11 that is too damped to count as a plasmon. The lowest zero that is sharp, or has little loss, is the plasmon at 15.56 eV.", "Up to 8 eV, the mean ε₂ of the transitions between bands has a local peak of 13 at 2.8 eV. For light polarised across c, the ε₂ of the transitions between bands is already over 1 at 0.3 eV, the lowest energy that is looked at, so no onset is given. A clear window, in which it stays under 1 just above the plasmon, is looked for only where the plasmon lies under 5 eV.", "At 633 nm, depending on the polarisation, it reflects 50% across c and 58% along c, a contrast of 8 points.", "Between 0.5 and 5 eV, a small sphere of it in water absorbs with its most prominent peak at 2.24 eV, where its cross-section for each volume is 21 μm² per μm³ and ε is −0.72 + 9.4i for the polarisation that absorbs most. By 5 eV that cross-section has risen further, to 58. The sphere's plasmon needs ε₁ near −3.5 and a small ε₂.", "From 4.30 eV to 5.43 eV, ε₁ is negative for one polarisation and positive for another, and that is the widest of several such stretches. But to count as hyperbolic it has to be larger in size than ε₂ in both, and no such range is 0.05 eV wide. Within that stretch it comes nearest at 5.16 eV, where ε is 0.66 + 6.9i across c and −0.73 + 7.7i along c."]}, "run_times": {"this_property": ["r²SCAN single point with independent-particle optics (10 atoms, 294 k-points, 147-point k-mesh for the optics, 158 bands, k·p interpolation between the k-points): 94 s on 4 vCPUs (AMD EPYC)."]}}